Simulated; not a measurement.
{"formula": "PrCrGe3", "space_group": "P6_3/mmc", "property": "optical response and colour of a metal", "method": {"name": "r²SCAN", "program": "our DFT code", "known_error": "In our tests on 21 metals, its reflectance near 633 nm missed the measured one by 4 percentage points in the median, but by 19 to 28 in copper, TiN and AuAl₂, and in an earlier test by 38 in VN."}, "notes": ["The spectrum is that of independent particles, without local fields or spin–orbit coupling. The free electrons' damping isn't calculated, but taken as 0.1 eV. The transitions between bands are smeared by 0.1 eV, and their lifetimes, which would smooth peaks and dips, are left out.", "A reflectance is a flat surface's at normal incidence, and the colour is that of its mirror reflection in daylight. They and ε are means over polarisations. The film is free-standing and has that mean ε, and the sunlight is AM1.5G. The sphere is far smaller than the wavelength, and a value for a range is a mean over photon energy.", "These are the figures of the magnetic order that is given, and can change much with that order. The plasma energy and colour can be far off if the moments are false. Its magnetic order, with its orbitals, has less symmetry than the structure, and so adds to any difference between polarisations. Domains, or warmth, would average that part out. The 4f electrons of Pr are held in the core, so every transition from or to them is missing.", "The lowest plasmon is taken as the first energy at which ε₁ rises through zero with an ε₂ under 2, or under 5 if that zero is sharp. The strongest peak of energy loss can lie far higher. Over 8 eV ε₁ often grazes zero, so the plasmon can be many eV wide, and another zero could have counted. Its energy hasn't been tested against measurement.", "The remaining notes are on the crystal's structure and ground state.", "Pr is calculated as trivalent, with its 4f electrons held in the core, so their moment and levels are left out. Its PAW file is pslibrary's, regenerated with an added f projector that was set by agreement with VASP.", "r²SCAN puts the magnetic metals Cr, Fe and Co too low in energy beside many of their compounds, so one that has been made can seem unstable, most of all where that element is among its competing phases.", "r²SCAN can give a metal moments that are too large, or that the real one lacks, and can choose the wrong order."], "values": {"unscreened_plasma_energy_of_free_electrons_eV": 2.17, "least_unscreened_plasma_energy_over_polarisations_eV": 1.41, "polarisation_of_plasmon_and_onset": "across c", "lowest_plasmon_eV": 15.84, "interband_onset_eV": null, "reflectance_percent": {"450 nm": 54, "550 nm": 56, "633 nm": 54, "650 nm": 54}, "permittivity_at_633_nm": {"ε1": 12, "ε2": 27}, "interband_ε2": {"0.5 eV": 38, "0.75 eV": 27, "1 eV": 25, "1.25 eV": 23, "1.5 eV": 27, "2 eV": 27, "3 eV": 21, "5 eV": 11}, "colour_CIELAB": {"L*": 79, "a*": -2, "b*": 1, "C*": 2}, "sunlight_absorbed_by_an_opaque_piece_percent": 45, "daylight_through_a_10_nm_film_percent": 15, "width_of_hyperbolic_range_eV": 0.0, "absorption_of_a_small_sphere_in_water_um2_per_um3": {"400 to 700 nm": 9.8, "700 to 1350 nm": 3.3}, "mean_interband_ε2_from_800_to_2500_nm": 26}, "structure": {"cell": {"a": 6.173, "c": 5.908}, "sites": [["Pr", "2c", "1/3", "2/3", 0.25], ["Cr", "2a", 0, 0, 0], ["Ge", "6h", 0.8045, 0.609, 0.25]], "relaxed_in": "r²SCAN", "starting_structure": "a measured one from the Crystallography Open Database"}, "ground_state": {"method": "r²SCAN", "program": "our DFT code", "energy_above_hull_meV_per_atom": 46, "magnetic_order_without_4f_moments": "antiferromagnetic"}, "notes_on_the_results": {"notes": ["The free electrons' plasma energy is 2.17 eV (2.5 across c and 1.4 along c). The plasmon is given for light polarised across c, where the crystal conducts best. That polarisation's ε₁ first rises through zero at 0.29 eV, but with an ε₂ of 88 that is too damped to count as a plasmon. The lowest zero that is sharp, or has little loss, is the plasmon at 15.84 eV.", "Up to 8 eV, the mean ε₂ of the transitions between bands has a local peak of 30 at 1.7 eV. For light polarised across c, the ε₂ of the transitions between bands is already over 1 at 0.3 eV, the lowest energy that is looked at, so no onset is given. A clear window, in which it stays under 1 just above the plasmon, is looked for only where the plasmon lies under 5 eV.", "The absorption of a small sphere of it in water has no strong, clear peak between 0.5 and 5 eV, but rises to 48 μm² per μm³ by 5 eV. The sphere's plasmon needs ε₁ near −3.5 and a small ε₂.", "From 0.36 eV to 0.60 eV, ε₁ is negative for one polarisation and positive for another, and that is the widest of several such stretches. But to count as hyperbolic it has to be larger in size than ε₂ in both, and no such range is 0.05 eV wide. Within that stretch it comes nearest at 0.48 eV, where ε is −11 + 55i across c and 31 + 23i along c."]}, "run_times": {"this_property": ["Our DFT code, r²SCAN single point with independent-particle optics (20 atoms, 320 k-points, 152 empty bands, spin-polarised): 1.7 h on 16 vCPUs (AMD EPYC)."]}}